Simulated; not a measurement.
{"series": "Core levels after adsorption of Si(OEt)4 on hydroxylated SiO₂", "what_changes": "its form and face", "about": "These values are gathered from the members' own records, and the series may have further members that aren't given here. A pair of members is compared in the methods that have both. The methods disagree on it if two put it in opposite orders, each by more than any stated margin, and it's otherwise too close to tell if one is within that margin. Signs are counted likewise. A percentage is null where the mean size is within the margin. Agreement between methods doesn't show that they're right.", "quantities": [{"quantity": "Si 2p3/2 binding energy from the clean face's vacuum level, in eV", "methods_and_checks": ["Plane-wave PAW DFT in VASP 6.6.1, as the difference of total energies with and without a core hole, corrected on a surface for the hole's periodic images. Each functional takes the same structure, which r²SCAN+rVV10 in our DFT code relaxed, mostly from a learned potential's proposal. Each element's binding energies are tied to one measured line, so the functionals' agreement on their size shows little, and it's their changes between members that test them. The runs have a frozen core, and on our test molecules r²SCAN's 2p shifts of Al, Si, P and S were on average 6 to 7% larger than all-electron PySCF's, by up to 0.6 eV, and some metals' were off by as large a share or more. A small shift whose initial- and final-state parts nearly cancel can be off by a larger one. A member with unlike atoms of an element gives the sort that its note names. Unless the quantity names an element, that atom can be of another element from one member to the next, as the one that binds comes first. Outside metals each face has its own zero, its vacuum level, so a change of binding energy between faces includes that of their potentials, and spectra wouldn't show it as it stands. Members can differ in their site and coverage, and their own records have the known errors."], "members": [{"member": "α-cristobalite SiO₂(101) with 4.9 single silanols per nm²", "note": "2p3/2 of Si in Si(OEt)4 (which has no bond to the surface), bonded to 4 O; its sort is unchecked against measurements", "r²SCAN": 108.39, "HSE06": 108.43, "PBEsol": 108.2}, {"member": "amorphous SiO₂ with 4.1 OH per nm²", "note": "2p3/2 of Si in Si(OEt)4 (which has no bond to the surface), bonded to 4 O; its sort is unchecked against measurements", "r²SCAN": 108.0, "HSE06": 108.04, "PBEsol": 107.81}], "agreement": {"margin": 0.1, "all methods": {"on_each_member's_sign": {"agree": 2, "disagree": 0}, "on_each_pair's_order": {"agree": 1, "disagree": 0}}, "HSE06 against r²SCAN": {"on_each_member's_sign": {"agree": 2, "disagree": 0}, "on_each_pair's_order": {"agree": 1, "disagree": 0}, "mean_difference": 0.04, "mean_absolute_difference_as_percent_of_the_mean_size": 0.0, "mean_absolute_difference_in_changes_between_members_as_percent_of_their_mean_size": 0.0}, "PBEsol against r²SCAN": {"on_each_member's_sign": {"agree": 2, "disagree": 0}, "on_each_pair's_order": {"agree": 1, "disagree": 0}, "mean_difference": -0.19, "mean_absolute_difference_as_percent_of_the_mean_size": 0.2, "mean_absolute_difference_in_changes_between_members_as_percent_of_their_mean_size": 0.0}}}, {"quantity": "shift from free Si(OEt)4's Si bonded to 4 O, in eV", "methods_and_checks": ["Plane-wave PAW DFT in VASP 6.6.1, as the difference of total energies with and without a core hole, corrected on a surface for the hole's periodic images. Each functional takes the same structure, which r²SCAN+rVV10 in our DFT code relaxed, mostly from a learned potential's proposal. Each element's binding energies are tied to one measured line, so the functionals' agreement on their size shows little, and it's their changes between members that test them. The runs have a frozen core, and on our test molecules r²SCAN's 2p shifts of Al, Si, P and S were on average 6 to 7% larger than all-electron PySCF's, by up to 0.6 eV, and some metals' were off by as large a share or more. A small shift whose initial- and final-state parts nearly cancel can be off by a larger one. A member with unlike atoms of an element gives the sort that its note names. Unless the quantity names an element, that atom can be of another element from one member to the next, as the one that binds comes first. Outside metals each face has its own zero, its vacuum level, so a change of binding energy between faces includes that of their potentials, and spectra wouldn't show it as it stands. Members can differ in their site and coverage, and their own records have the known errors."], "members": [{"member": "α-cristobalite SiO₂(101) with 4.9 single silanols per nm²", "note": "2p3/2 of Si in Si(OEt)4 (which has no bond to the surface), bonded to 4 O; counted from free Si(OEt)4's Si bonded to 4 O; its sort is unchecked against measurements", "r²SCAN": 0.88, "HSE06": 0.88, "PBEsol": 0.84}, {"member": "amorphous SiO₂ with 4.1 OH per nm²", "note": "2p3/2 of Si in Si(OEt)4 (which has no bond to the surface), bonded to 4 O; counted from free Si(OEt)4's Si bonded to 4 O; its sort is unchecked against measurements", "r²SCAN": 0.49, "HSE06": 0.49, "PBEsol": 0.45}], "agreement": {"margin": 0.1, "all methods": {"on_each_member's_sign": {"agree": 2, "disagree": 0}, "on_each_pair's_order": {"agree": 1, "disagree": 0}}, "HSE06 against r²SCAN": {"on_each_member's_sign": {"agree": 2, "disagree": 0}, "on_each_pair's_order": {"agree": 1, "disagree": 0}, "mean_difference": 0.0, "mean_absolute_difference_as_percent_of_the_mean_size": 0.0, "mean_absolute_difference_in_changes_between_members_as_percent_of_their_mean_size": 0.0}, "PBEsol against r²SCAN": {"on_each_member's_sign": {"agree": 2, "disagree": 0}, "on_each_pair's_order": {"agree": 1, "disagree": 0}, "mean_difference": -0.04, "mean_absolute_difference_as_percent_of_the_mean_size": 5.8, "mean_absolute_difference_in_changes_between_members_as_percent_of_their_mean_size": 0.0}}}, {"quantity": "O 1s binding energy from the clean face's vacuum level, in eV", "methods_and_checks": ["Plane-wave PAW DFT in VASP 6.6.1, as the difference of total energies with and without a core hole, corrected on a surface for the hole's periodic images. Each functional takes the same structure, which r²SCAN+rVV10 in our DFT code relaxed, mostly from a learned potential's proposal. Each element's binding energies are tied to one measured line, so the functionals' agreement on their size shows little, and it's their changes between members that test them. The runs have a frozen core, and on our test molecules r²SCAN's 2p shifts of Al, Si, P and S were on average 6 to 7% larger than all-electron PySCF's, by up to 0.6 eV, and some metals' were off by as large a share or more. A small shift whose initial- and final-state parts nearly cancel can be off by a larger one. A member with unlike atoms of an element gives the sort that its note names. Unless the quantity names an element, that atom can be of another element from one member to the next, as the one that binds comes first. Outside metals each face has its own zero, its vacuum level, so a change of binding energy between faces includes that of their potentials, and spectra wouldn't show it as it stands. Members can differ in their site and coverage, and their own records have the known errors."], "members": [{"member": "α-cristobalite SiO₂(101) with 4.9 single silanols per nm²", "note": "1s of O in Si(OEt)4 (which has no bond to the surface), bonded to C and Si; its sort is unchecked against measurements", "r²SCAN": 538.3, "HSE06": 538.28, "PBEsol": 538.38}, {"member": "amorphous SiO₂ with 4.1 OH per nm²", "note": "1s of O in Si(OEt)4 (which has no bond to the surface), bonded to C and Si; its sort is unchecked against measurements", "r²SCAN": 537.92, "HSE06": 537.91, "PBEsol": 537.98}], "agreement": {"margin": 0.1, "all methods": {"on_each_member's_sign": {"agree": 2, "disagree": 0}, "on_each_pair's_order": {"agree": 1, "disagree": 0}}, "HSE06 against r²SCAN": {"on_each_member's_sign": {"agree": 2, "disagree": 0}, "on_each_pair's_order": {"agree": 1, "disagree": 0}, "mean_difference": -0.015, "mean_absolute_difference_as_percent_of_the_mean_size": 0.0, "mean_absolute_difference_in_changes_between_members_as_percent_of_their_mean_size": 2.6}, "PBEsol against r²SCAN": {"on_each_member's_sign": {"agree": 2, "disagree": 0}, "on_each_pair's_order": {"agree": 1, "disagree": 0}, "mean_difference": 0.07, "mean_absolute_difference_as_percent_of_the_mean_size": 0.0, "mean_absolute_difference_in_changes_between_members_as_percent_of_their_mean_size": 5.3}}}, {"quantity": "shift from free Si(OEt)4's O bonded to C and Si, in eV", "methods_and_checks": ["Plane-wave PAW DFT in VASP 6.6.1, as the difference of total energies with and without a core hole, corrected on a surface for the hole's periodic images. Each functional takes the same structure, which r²SCAN+rVV10 in our DFT code relaxed, mostly from a learned potential's proposal. Each element's binding energies are tied to one measured line, so the functionals' agreement on their size shows little, and it's their changes between members that test them. The runs have a frozen core, and on our test molecules r²SCAN's 2p shifts of Al, Si, P and S were on average 6 to 7% larger than all-electron PySCF's, by up to 0.6 eV, and some metals' were off by as large a share or more. A small shift whose initial- and final-state parts nearly cancel can be off by a larger one. A member with unlike atoms of an element gives the sort that its note names. Unless the quantity names an element, that atom can be of another element from one member to the next, as the one that binds comes first. Outside metals each face has its own zero, its vacuum level, so a change of binding energy between faces includes that of their potentials, and spectra wouldn't show it as it stands. Members can differ in their site and coverage, and their own records have the known errors."], "members": [{"member": "α-cristobalite SiO₂(101) with 4.9 single silanols per nm²", "note": "1s of O in Si(OEt)4 (which has no bond to the surface), bonded to C and Si; counted from free Si(OEt)4's O bonded to C and Si; its sort is unchecked against measurements", "r²SCAN": 0.75, "HSE06": 0.74, "PBEsol": 0.72}, {"member": "amorphous SiO₂ with 4.1 OH per nm²", "note": "1s of O in Si(OEt)4 (which has no bond to the surface), bonded to C and Si; counted from free Si(OEt)4's O bonded to C and Si; its sort is unchecked against measurements", "r²SCAN": 0.37, "HSE06": 0.36, "PBEsol": 0.32}], "agreement": {"margin": 0.1, "all methods": {"on_each_member's_sign": {"agree": 2, "disagree": 0}, "on_each_pair's_order": {"agree": 1, "disagree": 0}}, "HSE06 against r²SCAN": {"on_each_member's_sign": {"agree": 2, "disagree": 0}, "on_each_pair's_order": {"agree": 1, "disagree": 0}, "mean_difference": -0.01, "mean_absolute_difference_as_percent_of_the_mean_size": 1.8, "mean_absolute_difference_in_changes_between_members_as_percent_of_their_mean_size": 0.0}, "PBEsol against r²SCAN": {"on_each_member's_sign": {"agree": 2, "disagree": 0}, "on_each_pair's_order": {"agree": 1, "disagree": 0}, "mean_difference": -0.04, "mean_absolute_difference_as_percent_of_the_mean_size": 7.1, "mean_absolute_difference_in_changes_between_members_as_percent_of_their_mean_size": 5.3}}}, {"quantity": "C 1s binding energy from the clean face's vacuum level, in eV", "methods_and_checks": ["Plane-wave PAW DFT in VASP 6.6.1, as the difference of total energies with and without a core hole, corrected on a surface for the hole's periodic images. Each functional takes the same structure, which r²SCAN+rVV10 in our DFT code relaxed, mostly from a learned potential's proposal. Each element's binding energies are tied to one measured line, so the functionals' agreement on their size shows little, and it's their changes between members that test them. The runs have a frozen core, and on our test molecules r²SCAN's 2p shifts of Al, Si, P and S were on average 6 to 7% larger than all-electron PySCF's, by up to 0.6 eV, and some metals' were off by as large a share or more. A small shift whose initial- and final-state parts nearly cancel can be off by a larger one. A member with unlike atoms of an element gives the sort that its note names. Unless the quantity names an element, that atom can be of another element from one member to the next, as the one that binds comes first. Outside metals each face has its own zero, its vacuum level, so a change of binding energy between faces includes that of their potentials, and spectra wouldn't show it as it stands. Members can differ in their site and coverage, and their own records have the known errors."], "members": [{"member": "α-cristobalite SiO₂(101) with 4.9 single silanols per nm²", "note": "1s of C in Si(OEt)4 (which has no bond to the surface), bonded to 2 H, O and C; its sort is unchecked against measurements", "r²SCAN": 292.44, "HSE06": 292.49, "PBEsol": 292.4}, {"member": "amorphous SiO₂ with 4.1 OH per nm²", "note": "1s of C in Si(OEt)4 (which has no bond to the surface), bonded to 2 H, O and C; its sort is unchecked against measurements", "r²SCAN": 292.21, "HSE06": 292.26, "PBEsol": 292.16}], "agreement": {"margin": 0.1, "all methods": {"on_each_member's_sign": {"agree": 2, "disagree": 0}, "on_each_pair's_order": {"agree": 1, "disagree": 0}}, "HSE06 against r²SCAN": {"on_each_member's_sign": {"agree": 2, "disagree": 0}, "on_each_pair's_order": {"agree": 1, "disagree": 0}, "mean_difference": 0.05, "mean_absolute_difference_as_percent_of_the_mean_size": 0.0, "mean_absolute_difference_in_changes_between_members_as_percent_of_their_mean_size": 0.0}, "PBEsol against r²SCAN": {"on_each_member's_sign": {"agree": 2, "disagree": 0}, "on_each_pair's_order": {"agree": 1, "disagree": 0}, "mean_difference": -0.045, "mean_absolute_difference_as_percent_of_the_mean_size": 0.0, "mean_absolute_difference_in_changes_between_members_as_percent_of_their_mean_size": 4.3}}}, {"quantity": "shift from free Si(OEt)4's C bonded to 2 H, O and C, in eV", "methods_and_checks": ["Plane-wave PAW DFT in VASP 6.6.1, as the difference of total energies with and without a core hole, corrected on a surface for the hole's periodic images. Each functional takes the same structure, which r²SCAN+rVV10 in our DFT code relaxed, mostly from a learned potential's proposal. Each element's binding energies are tied to one measured line, so the functionals' agreement on their size shows little, and it's their changes between members that test them. The runs have a frozen core, and on our test molecules r²SCAN's 2p shifts of Al, Si, P and S were on average 6 to 7% larger than all-electron PySCF's, by up to 0.6 eV, and some metals' were off by as large a share or more. A small shift whose initial- and final-state parts nearly cancel can be off by a larger one. A member with unlike atoms of an element gives the sort that its note names. Unless the quantity names an element, that atom can be of another element from one member to the next, as the one that binds comes first. Outside metals each face has its own zero, its vacuum level, so a change of binding energy between faces includes that of their potentials, and spectra wouldn't show it as it stands. Members can differ in their site and coverage, and their own records have the known errors."], "members": [{"member": "α-cristobalite SiO₂(101) with 4.9 single silanols per nm²", "note": "1s of C in Si(OEt)4 (which has no bond to the surface), bonded to 2 H, O and C; counted from free Si(OEt)4's C bonded to 2 H, O and C; its sort is unchecked against measurements", "r²SCAN": 0.44, "HSE06": 0.45, "PBEsol": 0.41}, {"member": "amorphous SiO₂ with 4.1 OH per nm²", "note": "1s of C in Si(OEt)4 (which has no bond to the surface), bonded to 2 H, O and C; counted from free Si(OEt)4's C bonded to 2 H, O and C; its sort is unchecked against measurements", "r²SCAN": 0.22, "HSE06": 0.22, "PBEsol": 0.17}], "agreement": {"margin": 0.1, "all methods": {"on_each_member's_sign": {"agree": 2, "disagree": 0}, "on_each_pair's_order": {"agree": 1, "disagree": 0}}, "HSE06 against r²SCAN": {"on_each_member's_sign": {"agree": 2, "disagree": 0}, "on_each_pair's_order": {"agree": 1, "disagree": 0}, "mean_difference": 0.005, "mean_absolute_difference_as_percent_of_the_mean_size": 1.5, "mean_absolute_difference_in_changes_between_members_as_percent_of_their_mean_size": 4.5}, "PBEsol against r²SCAN": {"on_each_member's_sign": {"agree": 2, "disagree": 0}, "on_each_pair's_order": {"agree": 1, "disagree": 0}, "mean_difference": -0.04, "mean_absolute_difference_as_percent_of_the_mean_size": 12.1, "mean_absolute_difference_in_changes_between_members_as_percent_of_their_mean_size": 9.1}}}, {"quantity": "shift from free Si(OEt)4's C bonded to 3 H and C, in eV", "methods_and_checks": ["Plane-wave PAW DFT in VASP 6.6.1, as the difference of total energies with and without a core hole, corrected on a surface for the hole's periodic images. Each functional takes the same structure, which r²SCAN+rVV10 in our DFT code relaxed, mostly from a learned potential's proposal. Each element's binding energies are tied to one measured line, so the functionals' agreement on their size shows little, and it's their changes between members that test them. The runs have a frozen core, and on our test molecules r²SCAN's 2p shifts of Al, Si, P and S were on average 6 to 7% larger than all-electron PySCF's, by up to 0.6 eV, and some metals' were off by as large a share or more. A small shift whose initial- and final-state parts nearly cancel can be off by a larger one. A member with unlike atoms of an element gives the sort that its note names. Unless the quantity names an element, that atom can be of another element from one member to the next, as the one that binds comes first. Outside metals each face has its own zero, its vacuum level, so a change of binding energy between faces includes that of their potentials, and spectra wouldn't show it as it stands. Members can differ in their site and coverage, and their own records have the known errors."], "members": [{"member": "α-cristobalite SiO₂(101) with 4.9 single silanols per nm²", "note": "1s of C in Si(OEt)4 (which has no bond to the surface), bonded to 3 H and C; counted from free Si(OEt)4's C bonded to 3 H and C; its sort is unchecked against measurements", "r²SCAN": 0.22, "HSE06": 0.22, "PBEsol": 0.17}, {"member": "amorphous SiO₂ with 4.1 OH per nm²", "note": "1s of C in Si(OEt)4 (which has no bond to the surface), bonded to 3 H and C; counted from free Si(OEt)4's C bonded to 3 H and C; its sort is unchecked against measurements", "r²SCAN": -0.01, "HSE06": -0.01, "PBEsol": -0.04}], "agreement": {"margin": 0.1, "all methods": {"on_each_member's_sign": {"agree": 1, "disagree": 0, "too_close_to_tell": 1}, "on_each_pair's_order": {"agree": 1, "disagree": 0}}, "HSE06 against r²SCAN": {"on_each_member's_sign": {"agree": 1, "disagree": 0, "too_close_to_tell": 1}, "on_each_pair's_order": {"agree": 1, "disagree": 0}, "mean_difference": 0.0, "mean_absolute_difference_as_percent_of_the_mean_size": 0.0, "mean_absolute_difference_in_changes_between_members_as_percent_of_their_mean_size": 0.0}, "PBEsol against r²SCAN": {"on_each_member's_sign": {"agree": 1, "disagree": 0, "too_close_to_tell": 1}, "on_each_pair's_order": {"agree": 1, "disagree": 0}, "mean_difference": -0.04, "mean_absolute_difference_as_percent_of_the_mean_size": 34.8, "mean_absolute_difference_in_changes_between_members_as_percent_of_their_mean_size": 8.7}}}]}